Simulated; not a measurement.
{"formula": "BaCuZnGe2", "space_group": "I-4m2", "property": "optical response and colour of a metal", "method": {"name": "r²SCAN", "program": "dft", "known_error": "In our tests on 21 metals, its reflectance near 633 nm missed the measured one by 4 percentage points in the median, but by 19 to 28 in copper, TiN and AuAl₂, and in an earlier test by 38 in VN."}, "notes": ["The spectrum is that of independent particles, without local fields or spin–orbit coupling. The free electrons' damping isn't calculated, but taken as 0.1 eV. The transitions between bands are smeared by 0.1 eV, and their lifetimes, which would smooth peaks and dips, are left out.", "A reflectance is a flat surface's at normal incidence, and the colour is that of its mirror reflection in daylight. They and ε are means over polarisations. The film is free-standing and has that mean ε, and the sunlight is AM1.5G. The sphere is far smaller than the wavelength, and a value for a range is a mean over photon energy.", "r²SCAN puts the filled d bands of Cu too high, so any transitions from them begin too low, in a true metal by some tenths of an eV.", "The lowest plasmon is taken as the first energy at which ε₁ rises through zero with an ε₂ under 2, or under 5 if that zero is sharp. The strongest peak of energy loss can lie far higher. Over 8 eV ε₁ often grazes zero, so the plasmon can be many eV wide, and another zero could have counted. Its energy hasn't been tested against measurement."], "values": {"unscreened_plasma_energy_of_free_electrons_eV": 4.53, "least_unscreened_plasma_energy_over_polarisations_eV": 4.1, "polarisation_of_plasmon_and_onset": "across c", "lowest_plasmon_eV": 12.47, "interband_onset_eV": null, "reflectance_percent": {"450 nm": 50, "550 nm": 48, "633 nm": 47, "650 nm": 47}, "permittivity_at_633_nm": {"ε1": 5.5, "ε2": 17}, "interband_ε2": {"0.5 eV": 30, "0.75 eV": 14, "1 eV": 6.8, "1.25 eV": 15, "1.5 eV": 15, "2 eV": 16, "3 eV": 14, "5 eV": 7.9}, "colour_CIELAB": {"L*": 74, "a*": -1, "b*": -3, "C*": 3}, "sunlight_absorbed_by_an_opaque_piece_percent": 49, "daylight_through_a_10_nm_film_percent": 27, "width_of_hyperbolic_range_eV": 0.0, "absorption_of_a_small_sphere_in_water_um2_per_um3": {"400 to 700 nm": 13, "700 to 1350 nm": 8.3}, "mean_interband_ε2_from_800_to_2500_nm": 14}, "structure": {"cell": {"a": 4.428, "c": 10.558}, "sites": [["Ba", "2a", 0, 0, 0], ["Cu", "2c", 0, 0.5, 0.25], ["Zn", "2d", 0, 0.5, 0.75], ["Ge", "4e", 0, 0, 0.3743]], "relaxed_in": "r²SCAN", "starting_structure": "a calculated one from the Alexandria database"}, "ground_state": {"method": "r²SCAN", "program": "dft", "energy_above_hull_meV_per_atom": 29, "magnetic_order": "none"}, "notes_on_the_results": {"notes": ["The free electrons' plasma energy is 4.53 eV (4.7 across c and 4.1 along c). The plasmon is given for light polarised across c, where the crystal conducts best. That polarisation's ε₁ first rises through zero at 1.21 eV, but with an ε₂ of 8.3 that is too damped to count as a plasmon. The lowest zero that is sharp, or has little loss, is the plasmon at 12.47 eV.", "Up to 8 eV, the mean ε₂ of the transitions between bands has a local peak of 17 at 2.5 eV. For light polarised across c, the ε₂ of the transitions between bands is already over 1 at 0.3 eV, the lowest energy that is looked at, so no onset is given. A clear window, in which it stays under 1 just above the plasmon, is looked for only where the plasmon lies under 5 eV.", "At 633 nm, by axis, ε is 8.4 + 14i across c and −0.37 + 22i along c. Depending on the polarisation, it reflects 43% across c and 55% along c, a contrast of 13 points by the unrounded values.", "Between 0.5 and 5 eV, a small sphere of it in water absorbs with its most prominent peak at 1.10 eV, where its cross-section for each volume is 12 μm² per μm³ and ε is −3.8 + 7.4i for the polarisation that absorbs most. By 5 eV that cross-section has risen further, to 67. The sphere's plasmon needs ε₁ near −3.5 and a small ε₂.", "From 1.85 eV to 3.33 eV, ε₁ is negative for one polarisation and positive for another, and that is the widest of several such stretches. But to count as hyperbolic it has to be larger in size than ε₂ in both, and no such range is 0.05 eV wide. Within that stretch it comes nearest at 2.74 eV, where ε is 3.4 + 17i across c and −2.9 + 15i along c."]}, "run_times": {"this_property": ["r²SCAN single point with independent-particle optics (5 atoms, 576 k-points, 71 bands, k·p interpolation between the k-points): 63 s on 4 vCPUs (AMD EPYC)."]}}